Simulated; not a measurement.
{"series": "A free film of a compound in the phase monoclinic (P2₁/c) with (111) faces, 8 layers of cations thick, at its crystal's own lattice, bare", "what_changes": "the compound", "about": "These values are gathered from the members' own records, and the series may have further members that aren't given here. A pair of members is compared in the methods that have both. The methods disagree on it if two put it in opposite orders, each by more than any stated margin, and it's otherwise too close to tell if one is within that margin. Signs are counted likewise. A percentage is null where the mean size is within the margin. Agreement between methods doesn't show that they're right.", "quantities": [{"quantity": "the mean surface energy of its two faces, in J/m²", "methods_and_checks": ["Single points, in VASP unless another code is named, on r²SCAN+rVV10 structures that the learned potential PET-MAD searched, at 0 K with static nuclei. One-shot HSE06 is HSE06's energy and levels on r²SCAN+rVV10's orbitals, without self-consistency. r²SCAN+rVV10's bare surface energies, as means over Wulff shapes, against 17 measured on oxides, nearly all by calorimetry on powders: 28% off on average (our mark is 25%), and 7 are too large in size; the changes between them are 79% off (mark 50%), and 37 of 49 go the right way. This missed our marks. The measurements disagree too: monoclinic ZrO2 has 3.45 J/m² by its heat of solution (Radha et al., 2009), and 1.93 by that of adsorbing water (Drazin and Castro, 2015). r²SCAN+rVV10's shifts of the outer atoms, against 18 from diffraction on TiO2, Al2O3, MgO and ZnO: 64% off on average (our mark is 40%), and 12 are too large in size; 16 of 18 have the right sign. This missed our marks. A search with twice the effort, from another seed, found a lower form, by over 0.02 J/m², in 0 of 40 bare films that keep their phase. The largest gain was 0.00 J/m², or 0% of their mean surface energy. The records give the forms so found, but a film with no such start may have missed as much."], "members": [{"member": "HfO2", "r²SCAN+rVV10": 1.731, "r²SCAN": 1.486, "PBEsol": 1.401, "LDA": 1.645, "one-shot HSE06": 1.351}, {"member": "ZrO2", "r²SCAN+rVV10": 1.565, "r²SCAN": 1.34, "PBEsol": 1.282, "LDA": 1.52, "one-shot HSE06": 1.242}, {"member": "Hf0.5Zr0.5O2", "r²SCAN+rVV10": 1.644, "r²SCAN": 1.409, "PBEsol": 1.34, "LDA": 1.582, "one-shot HSE06": 1.294}], "agreement": {"margin": 0.02, "all methods": {"on_each_member's_sign": {"agree": 3, "disagree": 0}, "on_each_pair's_order": {"agree": 3, "disagree": 0}}, "r²SCAN against r²SCAN+rVV10": {"on_each_member's_sign": {"agree": 3, "disagree": 0}, "on_each_pair's_order": {"agree": 3, "disagree": 0}, "mean_difference": -0.235, "mean_absolute_difference_as_percent_of_the_mean_size": 14.3, "mean_absolute_difference_in_changes_between_members_as_percent_of_their_mean_size": 12.0}, "PBEsol against r²SCAN+rVV10": {"on_each_member's_sign": {"agree": 3, "disagree": 0}, "on_each_pair's_order": {"agree": 3, "disagree": 0}, "mean_difference": -0.306, "mean_absolute_difference_as_percent_of_the_mean_size": 18.6, "mean_absolute_difference_in_changes_between_members_as_percent_of_their_mean_size": 28.3}, "LDA against r²SCAN+rVV10": {"on_each_member's_sign": {"agree": 3, "disagree": 0}, "on_each_pair's_order": {"agree": 3, "disagree": 0}, "mean_difference": -0.0643, "mean_absolute_difference_as_percent_of_the_mean_size": 3.9, "mean_absolute_difference_in_changes_between_members_as_percent_of_their_mean_size": 24.7}, "one-shot HSE06 against r²SCAN+rVV10": {"on_each_member's_sign": {"agree": 3, "disagree": 0}, "on_each_pair's_order": {"agree": 3, "disagree": 0}, "mean_difference": -0.351, "mean_absolute_difference_as_percent_of_the_mean_size": 21.3, "mean_absolute_difference_in_changes_between_members_as_percent_of_their_mean_size": 34.3}}}, {"quantity": "the film's energy over the compound's usual crystal, in meV per cation", "methods_and_checks": ["Single points, in VASP unless another code is named, on r²SCAN+rVV10 structures that the learned potential PET-MAD searched, at 0 K with static nuclei. One-shot HSE06 is HSE06's energy and levels on r²SCAN+rVV10's orbitals, without self-consistency. r²SCAN+rVV10's bare surface energies, as means over Wulff shapes, against 17 measured on oxides, nearly all by calorimetry on powders: 28% off on average (our mark is 25%), and 7 are too large in size; the changes between them are 79% off (mark 50%), and 37 of 49 go the right way. This missed our marks. The measurements disagree too: monoclinic ZrO2 has 3.45 J/m² by its heat of solution (Radha et al., 2009), and 1.93 by that of adsorbing water (Drazin and Castro, 2015). r²SCAN+rVV10's shifts of the outer atoms, against 18 from diffraction on TiO2, Al2O3, MgO and ZnO: 64% off on average (our mark is 40%), and 12 are too large in size; 16 of 18 have the right sign. This missed our marks. A search with twice the effort, from another seed, found a lower form, by over 0.02 J/m², in 0 of 40 bare films that keep their phase. The largest gain was 0.00 J/m², or 0% of their mean surface energy. The records give the forms so found, but a film with no such start may have missed as much."], "members": [{"member": "HfO2", "r²SCAN+rVV10": 328.0, "r²SCAN": 281.7, "PBEsol": 265.6, "LDA": 311.8, "one-shot HSE06": 256.0}, {"member": "ZrO2", "r²SCAN+rVV10": 301.8, "r²SCAN": 258.3, "PBEsol": 247.2, "LDA": 292.9, "one-shot HSE06": 239.5}, {"member": "Hf0.5Zr0.5O2", "r²SCAN+rVV10": 314.2, "r²SCAN": 269.2, "PBEsol": 256.0, "LDA": 302.3, "one-shot HSE06": 247.2}], "agreement": {"margin": 3.0, "all methods": {"on_each_member's_sign": {"agree": 3, "disagree": 0}, "on_each_pair's_order": {"agree": 3, "disagree": 0}}, "r²SCAN against r²SCAN+rVV10": {"on_each_member's_sign": {"agree": 3, "disagree": 0}, "on_each_pair's_order": {"agree": 3, "disagree": 0}, "mean_difference": -44.9, "mean_absolute_difference_as_percent_of_the_mean_size": 14.3, "mean_absolute_difference_in_changes_between_members_as_percent_of_their_mean_size": 10.7}, "PBEsol against r²SCAN+rVV10": {"on_each_member's_sign": {"agree": 3, "disagree": 0}, "on_each_pair's_order": {"agree": 3, "disagree": 0}, "mean_difference": -58.4, "mean_absolute_difference_as_percent_of_the_mean_size": 18.6, "mean_absolute_difference_in_changes_between_members_as_percent_of_their_mean_size": 29.8}, "LDA against r²SCAN+rVV10": {"on_each_member's_sign": {"agree": 3, "disagree": 0}, "on_each_pair's_order": {"agree": 3, "disagree": 0}, "mean_difference": -12.3, "mean_absolute_difference_as_percent_of_the_mean_size": 3.9, "mean_absolute_difference_in_changes_between_members_as_percent_of_their_mean_size": 27.9}, "one-shot HSE06 against r²SCAN+rVV10": {"on_each_member's_sign": {"agree": 3, "disagree": 0}, "on_each_pair's_order": {"agree": 3, "disagree": 0}, "mean_difference": -67.1, "mean_absolute_difference_as_percent_of_the_mean_size": 21.3, "mean_absolute_difference_in_changes_between_members_as_percent_of_their_mean_size": 37.0}}}, {"quantity": "the film's gap, in eV", "methods_and_checks": ["Single points, in VASP unless another code is named, on r²SCAN+rVV10 structures that the learned potential PET-MAD searched, at 0 K with static nuclei. One-shot HSE06 is HSE06's energy and levels on r²SCAN+rVV10's orbitals, without self-consistency. The crystals' ionisation energies in HSE06, one-shot or self-consistent, against 9 from photoemission on oxides and GaN: 7% off on average (our mark is 10%), and 3 are too large in size; the changes between them are 71% off (mark 50%), and 24 of 27 go the right way. This missed our marks. A search with twice the effort, from another seed, found a lower form, by over 0.02 J/m², in 0 of 40 bare films that keep their phase. The largest gain was 0.00 J/m², or 0% of their mean surface energy. The records give the forms so found, but a film with no such start may have missed as much. One-shot gaps are wider than self-consistent ones by 10% in TiO2, 32% in CeO2, and within 5% of them in our other compounds that had both."], "members": [{"member": "HfO2", "r²SCAN+rVV10": 4.42, "one-shot HSE06": 5.63}, {"member": "ZrO2", "r²SCAN+rVV10": 4.09, "one-shot HSE06": 5.28}, {"member": "Hf0.5Zr0.5O2", "r²SCAN+rVV10": 4.16, "one-shot HSE06": 5.36}], "agreement": {"margin": 0.05, "one-shot HSE06 against r²SCAN+rVV10": {"on_each_member's_sign": {"agree": 3, "disagree": 0}, "on_each_pair's_order": {"agree": 3, "disagree": 0}, "mean_difference": 1.2, "mean_absolute_difference_as_percent_of_the_mean_size": 28.4, "mean_absolute_difference_in_changes_between_members_as_percent_of_their_mean_size": 6.1}}}, {"quantity": "the crystal's ionisation energy through the film's faces, as their mean, in eV", "methods_and_checks": ["Single points, in VASP unless another code is named, on r²SCAN+rVV10 structures that the learned potential PET-MAD searched, at 0 K with static nuclei. One-shot HSE06 is HSE06's energy and levels on r²SCAN+rVV10's orbitals, without self-consistency. The crystals' ionisation energies in HSE06, one-shot or self-consistent, against 9 from photoemission on oxides and GaN: 7% off on average (our mark is 10%), and 3 are too large in size; the changes between them are 71% off (mark 50%), and 24 of 27 go the right way. This missed our marks. A search with twice the effort, from another seed, found a lower form, by over 0.02 J/m², in 0 of 40 bare films that keep their phase. The largest gain was 0.00 J/m², or 0% of their mean surface energy. The records give the forms so found, but a film with no such start may have missed as much. One-shot gaps are wider than self-consistent ones by 10% in TiO2, 32% in CeO2, and within 5% of them in our other compounds that had both."], "members": [{"member": "HfO2", "r²SCAN+rVV10": 7.39, "one-shot HSE06": 8.13}, {"member": "ZrO2", "r²SCAN+rVV10": 7.24, "one-shot HSE06": 7.96}, {"member": "Hf0.5Zr0.5O2", "r²SCAN+rVV10": 7.31, "one-shot HSE06": 8.04}], "agreement": {"margin": 0.05, "one-shot HSE06 against r²SCAN+rVV10": {"on_each_member's_sign": {"agree": 3, "disagree": 0}, "on_each_pair's_order": {"agree": 3, "disagree": 0}, "mean_difference": 0.73, "mean_absolute_difference_as_percent_of_the_mean_size": 10.0, "mean_absolute_difference_in_changes_between_members_as_percent_of_their_mean_size": 13.3}}}, {"quantity": "the mean surface stress, in N/m", "methods_and_checks": ["Single points, in VASP unless another code is named, on r²SCAN+rVV10 structures that the learned potential PET-MAD searched, at 0 K with static nuclei. One-shot HSE06 is HSE06's energy and levels on r²SCAN+rVV10's orbitals, without self-consistency. It hasn't been checked against measurements. A search with twice the effort, from another seed, found a lower form, by over 0.02 J/m², in 0 of 40 bare films that keep their phase. The largest gain was 0.00 J/m², or 0% of their mean surface energy. The records give the forms so found, but a film with no such start may have missed as much."], "members": [{"member": "HfO2", "r²SCAN+rVV10": 3.51}, {"member": "ZrO2", "r²SCAN+rVV10": 3.1}, {"member": "Hf0.5Zr0.5O2", "r²SCAN+rVV10": 3.32}]}]}